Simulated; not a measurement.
{"formula": "Ba2SrPt9", "space_group": "R-3m", "property": "plasma frequency and Fermi velocity", "method": {"name": "r²SCAN", "program": "The DFT code and BoltzTraP2 26.3.1", "known_error": "In our tests on 28 metals, its plasma frequencies missed the measured ones by 13% in the median and were mostly too high, most of all in the magnets Fe and FeSn, at 1.7 and 2.6 times the measured."}, "notes": ["BoltzTraP2 interpolated the bands from 266 irreducible k-points. The sums over the Fermi surface are at 300 K, without spin–orbit coupling. The plasma frequency is Drude's, unscreened. All electrons are taken to have one mean free path λ, which isn't calculated. Correlations that make electrons heavier are left out."], "values": {"plasma_frequency_eV": 2.85, "rms_fermi_velocity_1e5_m_per_s": 3.27, "resistivity_times_mean_free_path_1e-16_ohm_m2": 22.7, "lowest_plasma_frequency_eV": 2.27, "highest_plasma_frequency_eV": 3.1, "resistivity_times_mean_free_path_along_best_axis_1e-16_ohm_m2": 20.4, "resistivity_times_mean_free_path_along_worst_axis_1e-16_ohm_m2": 29.2}, "structure": {"cell": {"a": 5.55, "c": 27.014}, "sites": [["Ba", "6c", 0, 0, 0.1407], ["Sr", "3a", 0, 0, 0], ["Pt", "3b", 0, 0, 0.5], ["Pt", "6c", 0, 0, 0.332], ["Pt", "18h", 0.1663, 0.8337, 0.253]], "relaxed_in": "r²SCAN", "starting_structure": "a calculated one from the Alexandria database"}, "ground_state": {"method": "r²SCAN", "program": "dft", "energy_above_hull_meV_per_atom": 26, "magnetic_order": "none"}, "notes_on_the_results": {"notes": ["The plasma frequency is 3.10 eV in the ab plane and 2.27 along c, with a root mean square of 2.85. On their own k-mesh, these sums have 0.58 states per eV and atom at the Fermi level.", "The resistivity times λ is 20.4 × 10⁻¹⁶ Ω m² in the ab plane and 29.2 along c, with a harmonic mean of 22.7."]}, "run_times": {"this_property": ["r²SCAN single point with band energies (12 atoms, 196 k-points, bands at 42 k-points): 22 s on 4 vCPUs (AMD EPYC).", "r²SCAN single point with band energies, 4 runs (12 atoms, 196 k-points): from 14 s (bands at 98 k-points) to 55 s (bands at 320 k-points) on 16 vCPUs, summing to 2.0 min.", "BoltzTraP2, band interpolation and Boltzmann transport, 3 runs (12 atoms): from 3 s (6 bands, 42 irreducible k-points) to 4 s (7 bands, 266 irreducible k-points) on 4 vCPUs (Intel Xeon), summing to 10 s.", "Together these used 34 vCPU-minutes."]}}